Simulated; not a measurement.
{"formula": "LiMnNpS4", "space_group": "C2/c", "property": "relaxed structure and formation energy", "method": {"name": "r²SCAN", "program": "dft", "known_error": "On compounds of Pa to Cm in our tests, with or without rVV10, it missed over 50 measured formation enthalpies by 0.07 to 0.08 eV per atom and 147 volumes by 2.2% on average."}, "notes": ["A learned potential took the relaxation's first steps, and DFT finished it. No distortion of lower symmetry was looked for, except any that an order of spins or orbitals brings, so the crystal may be unstable against one.", "The values with spin–orbit coupling rest on a further run, with no atom moved and the spins started along c. All the others leave it out. With Pa to Cm we haven't tested the coupling's effect on the formation energy against measurement, and it can differ much between functionals and between programs.", "The hull is built from a list of measured and predicted phases of these elements, in the same method. Most of those were relaxed by a learned potential and then loosely by DFT, which in a few left the potential's cell as it was.", "In our tests the cohesive energies of 22 transition metals missed by 0.4 eV per atom on average, and a compound carries its elements' errors in proportion.", "In our tests the cohesive energies of Th to Cm missed by up to 1 eV per atom.", "A label such as S1 counts that element's sites, in the structure's order.", "Our list of phases has no other structure of this formula, so none was compared.", "A partly filled 5f shell has several states in r²SCAN, and a calculation can end in one that is up to 0.1 eV per atom above the lowest, with another gap and another ranking of the magnetic orders. An order of the 5f electrons can distort a crystal far more here than it really does: in our tests it strained a cubic one by 3.5%.", "The moments on neptunium are the spins alone, without the orbital moment, which opposes the spin and is usually as large or larger. The real moments on neptunium, and their order, may be quite different, or they may vanish.", "Neptunium has no stable isotope, so this crystal is radioactive.", "r²SCAN can choose the wrong magnetic order, or give one to a crystal that really has none."], "caution": "Some of these results are doubtful; see the notes after them.", "values": {"formation_energy_eV_per_atom": -1.438, "energy_above_hull_meV_per_atom": 34, "cohesive_energy_eV_per_atom": 4.44, "band_gap_eV": 0.24, "gap_is_direct": false, "least_direct_gap_eV": 0.35, "density_g_per_cm3": 4.63, "volume_Å3_per_atom": 21.91, "magnetic_order": "ferromagnetic", "kind_of_order_is_decided_in_this_method": false, "net_moment_μB_per_formula_unit": 7.0, "formation_energy_with_spin_orbit_eV_per_atom": -1.434, "band_gap_with_spin_orbit_eV": 0.24, "dimensions_of_bonding": 3, "is_polar": false, "nearest_neighbours_Å": {"Mn–S": 2.41, "Li–S": 2.44, "Np–S": 2.63}, "neighbours": {"Li": "4 S (2 at 2.44 and 2 at 2.53 Å) [LiS₄ tetrahedron, angles 104 to 128°]", "Mn": "6 S (2 at 2.41, 2 at 2.42 and 2 at 2.73 Å) [MnS₆ octahedron, uneven bonds, angles 86 to 94°]", "Np": "6 S (2 at 2.63, 2 at 2.69 and 2 at 2.73 Å) [NpS₆ octahedron, angles 81 to 99°]", "S1": "1 Mn at 2.41 Å, 1 Li at 2.44 Å and 2 Np at 2.69 and 2.73 Å", "S2": "2 Mn at 2.42 and 2.73 Å, 1 Li at 2.53 Å and 1 Np at 2.63 Å"}, "shortest_distances_of_other_pairs_Å": {"Mn–Np": 3.69, "Mn–Mn": 3.77}, "lowest_mixture_of_other_formulas": [{"formula": "LiMnS2", "space_group": "Pnnm", "share_of_atoms": 0.508, "formation_energy_eV_per_atom": -1.166, "structure_is_from": "our own calculations"}, {"formula": "MnNp8S17", "space_group": "C2/m", "share_of_atoms": 0.413, "formation_energy_eV_per_atom": -1.823, "structure_is_by_analogy": true}, {"formula": "Li2NpS3", "space_group": "Cmmm", "share_of_atoms": 0.048, "formation_energy_eV_per_atom": -1.715, "structure_is_from": "our own calculations"}, {"formula": "NpS3", "space_group": "P2_1/m", "share_of_atoms": 0.032, "formation_energy_eV_per_atom": -1.451, "structure_is_by_analogy": true}], "energy_above_that_mixture_meV_per_atom": 34}, "structure": {"cell": {"a": 10.723, "b": 10.125, "c": 7.531, "beta": 131.39}, "sites": [["Li", "4e", 0, 0.3814, 0.25], ["Mn", "4a", 0, 0, 0], ["Np", "4c", 0.25, 0.25, 0], ["S", "8f", 0.009, 0.2374, 0.5184], ["S", "8f", 0.2172, 0.0082, 0.4832]], "relaxed_in": "r²SCAN", "before_relaxation": {"source": "a calculated one from the Alexandria database", "space_group": "Imma", "cell": {"a": 7.453, "b": 8.029, "c": 10.036}, "sites": [["Li", "4e", 0, 0.25, 0.6425], ["Mn", "4c", 0.25, 0.25, 0.25], ["Np", "4a", 0, 0, 0], ["S", "8h", 0, 0.0389, 0.2574], ["S", "8i", 0.2373, 0.25, 0.0046]]}}, "notes_on_the_results": {"notes": ["Opposed spins lay about as low or lower in the rougher runs, and that order may not have been relaxed in the structure by which parallel spins then gained, so the kind of order isn't decided.", "The crystal's relaxation began in space group Imma with 14 atoms in the primitive cell, and didn't keep that symmetry.", "Through its 4 S, Li shares corners with 6 Mn and 6 Np. Through its 6 S, Mn shares edges with 2 Mn and 4 Np, and corners with 6 Li. Through its 6 S, Np shares edges with 4 Mn and 2 Np, and corners with 6 Li.", "The formation energy is relative to bcc Li, antiferromagnetic δ-Mn (lower in r²SCAN than its usual form), α-Np and orthorhombic S₈.", "The gap depends on the magnetic order: on the k-points of the final runs in r²SCAN, an order with opposed spins at +12.3 meV per Mn or Np atom has a gap about 0.4 eV wider than the given order's.", "The band gap is indirect, from a point near k = (0.49, 0, −0.08) to a point near k = (0.9, 0, −0.7). Both edges of the gap belong to the majority spin. The least direct gap within one spin lies at a point near k = (0.9, 0.04, −0.24). r²SCAN puts the filled 5f levels of neptunium too high and the empty ones too low, so the real gap may be much wider than r²SCAN's. Here k is in the reciprocal axes of the conventional cell.", "Spin–orbit coupling changes the gap by at most a third, and on average narrows the direct gaps by under a third of the least one, so the bands are taken not to be inverted by it."]}, "run_times": {"relaxation_and_ground_state": ["The learned potential PET-OMat, first guess at the structure, which DFT may not use (14 atoms): 10 s on 4 vCPUs (AMD EPYC).", "r²SCAN single point (14 atoms, 45 k-points, spin-polarised): 6.2 min on 4 vCPUs (Intel Xeon).", "r²SCAN single point, 33 runs (spin-polarised): from 27 s (14 atoms, 144 k-points, light settings) to 7.5 min (14 atoms, 336 k-points) on 16 vCPUs, summing to 78 min.", "r²SCAN relaxation, 7 runs (14 atoms, spin-polarised): from 65 s (72 k-points, 6 steps) to 4.8 min (5×5×5 k-mesh, 11 steps) on 16 vCPUs, summing to 22 min.", "r²SCAN single point with band energies, 4 runs (14 atoms, spin-polarised): from 62 s (45 k-points, bands at 19 k-points) to 3.1 min (5×5×5 k-mesh, bands at 35 k-points) on 16 vCPUs, summing to 9.5 min.", "r²SCAN+SOC single point with band energies, 2 runs (14 atoms, 45 k-points): 3.1 min (bands at 19 k-points) and 15 min (with a search for the band edges over many further k-points) on 16 vCPUs (Intel Xeon).", "Together these used 34 vCPU-hours."]}}